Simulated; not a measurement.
{"material": "I-43m Pd₁₆S₇(110) on P6₃/mmc Ti₂AlC(0001)", "family": "joints between two conductors", "design": {"substrate": "Ti2AlC", "film": "Pd16S7", "fit": 1}, "method": "One abrupt interface between two stoichiometric slabs in vacuum, at 0 K, with the film strained to the substrate. Indices are on the axes of each space group's standard setting. Each crystal was relaxed beforehand in r²SCAN+rVV10 in VASP. The learned potential PET-MAD ranked its faces and endings, and with D3 chose the arrangement, and but for magnetic metals and some other magnets set the film's thinning and inner displacements and each slab's far face, which DFT holds as they are. r²SCAN+rVV10 in our DFT code (PAW, 480 eV, dipole correction) relaxed up to 6 Å on each side of the interface, and the same atoms of each slab alone, for up to three pairs of endings. The values are those of the pair with the highest work of separation less the cost of its two cuts, which is the potential's less what the bare slabs gain in DFT.", "check_against_measurements": {"summary": "The works were compared with published values for 30 pairs. The 6 pairs of solid elements, whose values rest on estimated surface energies, were 0.27 J/m² off (root mean square), but the 24 of a metal on a carbide, nitride or boride, mostly measured as liquid drops and then raised by 28% (the median by which the solid metals' calculated surface energies exceed their liquids' measured surface tensions), were 1.3 J/m² too high on average, and their differences hardly beat predicting none (1.15 against 1.26 J/m²). The work functions of 41 faces, nearly all of elements, were 0.31 eV off, and 0.11 eV too low on average. Works between other compounds, and the distance, are unchecked. About a fifth of the library was added after this comparison: most of its magnets, ordered alloys and semimetals, every crystal of over 24 atoms, and those with Pr, Nd or a noble gas.", "properties": {"work of separation": {"bar": "missed, with an error in a change of 1.18 J/m², against a bar of 0.45 and 1.44 for predicting no change", "least_change_taken_as_resolved": "1.45 J/m²"}, "contact potential": {"bar": "missed, with an error in a change of 0.41 eV, against a bar of 0.30 and 0.82 for predicting no change", "least_change_taken_as_resolved": "0.45 eV"}}}, "warnings": ["Nothing tests how far the two crystals would react in time, or whether this interface could be grown. Other faces, endings or oxygen contents can give very different values."], "caution": "Some of these results are doubtful; see the notes after them.", "substrate": {"formula": "Ti2AlC", "space_group": "P6_3/mmc", "lattice_lengths_A": [3.052, 3.052, 13.682], "face": "(0001)", "cells_in_the_ending": 1, "outer_planes_before_relaxing": "Ti, C at 1.1 Å, Ti at 2.3 Å", "on_the_relaxed_bare_face": "each element's outermost atom lies at a depth of 0.0 Å for Ti, 1.1 Å for C and 4.6 Å for Al", "bare_work_function_eV": 4.82}, "film": {"formula": "Pd16S7", "space_group": "I-43m", "lattice_lengths_A": [8.956, 8.956, 8.956], "face": "(110)", "cells_in_the_ending": 1, "outer_planes_before_relaxing": "Pd₃, PdS at 0.6 Å, Pd₂ at 1.1 Å, S₂ at 1.7 Å", "on_the_relaxed_bare_face": "each element's outermost atom lies at a depth of 0.0 Å for S and 0.1 Å for Pd", "note": "The lattice lengths are the unstrained crystal's, and the bare levels the strained film's.", "bare_work_function_eV": 5.1}, "fit": "2 cells of Pd₁₆S₇(110) on 15 of Ti₂AlC(0001), with [1-11] along [5-4-10], in 121.0 Å² and 212 atoms; the film is strained by +4.3% and +2.2% in the plane and −3.3% along its normal", "values": {"work_of_separation_J_per_m2": 4.63, "shortest_distance_across_A": 2.34, "contact_potential_eV": 0.28}, "standard_errors": {}, "definitions": {"work_of_separation_J_per_m2": "The energy to part the interface into two relaxed slabs, with the film still strained.", "shortest_distance_across_A": "The shortest distance between an atom of the substrate and one of the film.", "contact_potential_eV": "The film's work function less the substrate's, on the bare faces that join."}, "search": ["the learned potential PET-MAD, with D3's dispersion, relaxed 64 placings of 4 pairs of endings, and has a work of separation of 4.86 J/m² for this one", "Ti₂AlC ends, before relaxing and in one cell of its face, in Ti, C at 1.1 Å, Ti at 2.3 Å", "Pd₁₆S₇ ends, before relaxing and in one cell of its face, in Pd₃, PdS at 0.6 Å, Pd₂ at 1.1 Å, S₂ at 1.7 Å"], "other_endings": ["in the same DFT with Pd₁₆S₇ ending in Pd₄S₃, Pd₃ at 1.5 Å, PdS at 2.1 Å, Pd₂ at 2.6 Å, which ranks 0.16 J/m² behind: contact potential +0.60 eV and work of separation 4.46 J/m², with a bare work function of 5.42 eV for Pd₁₆S₇ and S–Ti nearest across (its joined cell's furthest atom, of S, moved 1.31 Å; less sure, for a rearranged joined cell, a rearranged bare slab and the start of a reaction or of mixing)", "in the same DFT with Ti₂AlC ending in Al, Ti at 2.3 Å, which ranks 1.25 J/m² behind: contact potential +0.79 eV and work of separation 3.41 J/m², with a bare work function of 4.31 eV for Ti₂AlC and Pd–Al nearest across (its joined cell's furthest atom, of Al, moved 1.22 Å; less sure, for a rearranged joined cell and a rearranged bare slab)"], "bonding": "shortest distance across 2.34 Å (S–Ti, the film's atom first); contacts within 1.17 times their covalent radii and 0.7 Å of both atoms' shortest: S–Ti 11.6 per nm² at 2.34–2.74 Å, Pd–Ti 27.3 per nm² at 2.46–3.11 Å", "structure": {"cell_A": [[-1.526, 7.929, 0.0], [-15.26, 0.0, 0.0], [0.0, 0.0, 38.4]], "symbols": "Al Ti C Ti Al Ti C Ti Al Ti C Ti Al Ti C Ti Al Ti C Ti Al Ti C Ti Al Ti C Ti Al Ti C Ti Al Ti C Ti Al Ti C Ti Al Ti C Ti Al Ti C Ti Al Ti C Ti Al Ti C Ti Al Ti C Ti Al Ti C Ti Al Ti C Ti Al Ti C Ti Al Ti C Ti Al Ti C Ti Al Ti C Ti Al Ti C Ti Al Ti C Ti Al Ti C Ti Al Ti C Ti Al Ti C Ti Al Ti C Ti Al Ti C Ti Al Ti C Ti Al Ti C Ti Pd Pd Pd Pd S S S Pd Pd Pd S Pd Pd Pd S S Pd Pd Pd S Pd Pd Pd Pd Pd Pd Pd S S S Pd Pd Pd S Pd Pd Pd S S Pd Pd Pd S Pd Pd Pd Pd Pd Pd Pd S S S Pd Pd Pd S Pd Pd Pd S S Pd Pd Pd S Pd Pd Pd Pd Pd Pd Pd S S S Pd Pd Pd S Pd Pd Pd S S Pd Pd Pd S Pd Pd Pd", "substrate_atoms": 120, "positions_from_the_learned_potential_A": [[-12.2, 1.76, 7.27], [-10.68, 0.88, 9.5], [-13.73, 7.93, 10.67], [-12.21, 1.76, 11.81], [-10.68, 0.88, 14.06], [-12.19, 1.76, 16.29], [-13.72, 7.91, 17.42], [-10.69, 0.86, 18.64], [-13.73, 4.4, 7.27], [-12.21, 3.52, 9.5], [-13.73, 2.64, 10.67], [-13.73, 4.4, 11.81], [-12.21, 3.52, 14.06], [-13.72, 4.39, 16.28], [-13.74, 2.62, 17.42], [-12.26, 3.51, 18.62], [-15.25, 7.05, 7.27], [-13.73, 6.17, 9.5], [-15.26, 5.29, 10.67], [-15.26, 7.05, 11.81], [-13.73, 6.17, 14.06], [-15.25, 7.04, 16.26], [-15.25, 5.26, 17.38], [-13.76, 6.13, 18.58], [-9.15, 1.76, 7.27], [-7.63, 0.88, 9.5], [-10.68, 7.93, 10.67], [-9.15, 1.76, 11.81], [-7.63, 0.88, 14.06], [-9.15, 1.75, 16.33], [-10.68, 7.92, 17.51], [-7.62, 0.89, 18.65], [-10.68, 4.4, 7.27], [-9.15, 3.52, 9.5], [-10.68, 2.64, 10.67], [-10.68, 4.4, 11.81], [-9.16, 3.52, 14.06], [-10.68, 4.39, 16.32], [-10.69, 2.62, 17.49], [-9.16, 3.52, 18.63], [-12.2, 7.05, 7.27], [-10.68, 6.17, 9.5], [-12.21, 5.29, 10.67], [-12.21, 7.05, 11.81], [-10.68, 6.17, 14.06], [-12.19, 7.04, 16.31], [-12.21, 5.27, 17.46], [-10.69, 6.13, 18.66], [-6.1, 1.76, 7.27], [-4.58, 0.88, 9.5], [-7.63, 7.93, 10.67], [-6.1, 1.76, 11.81], [-4.58, 0.88, 14.06], [-6.11, 1.78, 16.33], [-6.11, 0.02, 17.42], [-4.59, 0.88, 18.61], [-7.62, 4.4, 7.27], [-6.1, 3.52, 9.5], [-7.63, 2.64, 10.67], [-7.63, 4.4, 11.81], [-6.1, 3.52, 14.06], [-7.63, 4.41, 16.33], [-7.63, 2.65, 17.48], [-6.09, 3.57, 18.68], [-9.15, 7.05, 7.27], [-7.63, 6.17, 9.5], [-9.15, 5.29, 10.67], [-9.15, 7.05, 11.81], [-7.63, 6.17, 14.06], [-9.17, 7.06, 16.32], [-9.16, 5.29, 17.46], [-7.63, 6.21, 18.57], [-3.05, 1.76, 7.27], [-1.52, 0.88, 9.5], [-4.58, 7.93, 10.67], [-3.05, 1.76, 11.81], [-1.53, 0.88, 14.06], [-3.06, 1.76, 16.33], [-3.04, 0.0, 17.47], [-1.49, 0.87, 18.62], [-4.57, 4.4, 7.27], [-3.05, 3.52, 9.5], [-4.58, 2.64, 10.67], [-4.58, 4.4, 11.81], [-3.05, 3.52, 14.06], [-4.58, 4.41, 16.33], [-4.58, 2.66, 17.5], [-3.05, 3.53, 18.66], [-6.1, 7.05, 7.27], [-4.58, 6.17, 9.5], [-6.1, 5.29, 10.67], [-6.1, 7.05, 11.81], [-4.58, 6.17, 14.06], [-6.09, 7.05, 16.32], [-6.09, 5.3, 17.5], [-4.52, 6.16, 18.66], [-15.25, 1.76, 7.27], [-13.73, 0.88, 9.5], [-16.78, 7.93, 10.67], [-15.26, 1.76, 11.81], [-13.73, 0.88, 14.06], [-15.27, 1.76, 16.28], [-16.78, 7.92, 17.41], [-13.72, 0.86, 18.53], [-1.52, 4.4, 7.27], [-15.26, 3.52, 9.5], [-1.52, 2.64, 10.67], [-1.52, 4.4, 11.81], [-15.26, 3.52, 14.06], [-1.54, 4.39, 16.28], [-1.53, 2.64, 17.4], [-15.27, 3.53, 18.57], [-3.05, 7.05, 7.27], [-1.52, 6.17, 9.5], [-3.05, 5.29, 10.67], [-3.05, 7.05, 11.81], [-1.53, 6.17, 14.06], [-3.07, 7.05, 16.3], [-3.05, 5.28, 17.47], [-1.48, 6.16, 18.52], [-1.51, 0.05, 29.65], [-11.06, 1.49, 29.85], [-14.49, 7.05, 30.87], [-0.99, 3.22, 30.87], [-14.57, 4.77, 31.08], [-12.96, 1.42, 31.13], [-11.01, 5.55, 30.92], [-12.46, 3.7, 30.78], [-12.25, 6.69, 29.38], [-14.5, 1.68, 29.46], [-2.13, 5.96, 28.93], [-14.18, 4.58, 28.78], [-15.42, 7.01, 28.35], [-1.52, 3.84, 28.31], [-0.89, 1.7, 27.87], [-11.89, 0.04, 27.88], [-12.64, 2.15, 27.35], [-11.4, 4.93, 27.32], [-2.93, 6.42, 26.83], [-13.48, 4.2, 26.66], [-11.8, 7.63, 26.32], [-14.88, 0.66, 26.31], [-15.8, 5.28, 26.18], [-13.35, 5.94, 24.97], [-14.47, 2.95, 24.87], [-1.98, 1.34, 24.94], [-12.13, 1.35, 24.74], [-10.53, 3.02, 24.74], [-1.73, 3.67, 24.75], [-15.11, 7.5, 24.74], [-15.82, 5.74, 23.28], [-14.77, 0.78, 23.25], [-11.79, 7.81, 23.37], [-13.99, 4.28, 23.02], [-3.0, 6.87, 22.71], [-11.92, 5.14, 22.84], [-12.61, 2.47, 22.22], [-12.3, 0.97, 20.51], [-1.73, 2.5, 20.38], [-1.4, 4.73, 20.83], [-15.37, 7.1, 20.82], [-13.84, 4.47, 20.65], [-2.61, 6.95, 20.41], [-14.78, 1.86, 20.71], [-12.53, 6.83, 20.75], [-10.87, 4.34, 20.59], [-9.9, 4.02, 29.65], [-4.19, 5.45, 29.85], [-6.1, 3.09, 30.87], [-9.38, 7.19, 30.87], [-6.17, 0.8, 31.08], [-6.09, 5.39, 31.13], [-2.61, 1.59, 30.92], [-5.59, 7.67, 30.78], [-3.86, 2.72, 29.38], [-7.63, 5.64, 29.46], [-9.0, 1.99, 28.93], [-5.79, 0.61, 28.78], [-7.03, 3.04, 28.35], [-9.91, 7.81, 28.31], [-9.28, 5.67, 27.87], [-5.03, 4.0, 27.88], [-5.77, 6.11, 27.35], [-3.01, 0.96, 27.32], [-9.79, 2.46, 26.83], [-5.09, 0.24, 26.66], [-3.41, 3.66, 26.32], [-8.02, 4.62, 26.31], [-7.4, 1.31, 26.18], [-4.61, 2.03, 24.32], [-7.45, 6.87, 24.79], [-10.27, 5.34, 24.9], [-5.24, 5.19, 24.77], [-3.78, 6.98, 24.8], [-10.04, 7.66, 24.85], [-6.61, 3.31, 24.8], [-7.23, 1.15, 23.29], [-7.94, 4.47, 23.38], [-3.21, 4.15, 23.06], [-5.08, 0.13, 22.93], [-9.75, 2.46, 22.67], [-2.0, 1.78, 22.45], [-5.84, 5.92, 22.13], [-4.81, 4.54, 20.53], [-9.66, 5.67, 22.35], [-10.03, 7.64, 21.19], [-7.13, 2.51, 20.91], [-7.44, 7.87, 20.72], [-9.28, 1.82, 20.45], [-8.13, 5.04, 20.68], [-4.47, 2.35, 21.09], [-3.22, 0.0, 20.72]], "relaxed_positions_A": [[-12.2, 1.76, 7.27], [-10.68, 0.88, 9.5], [-13.73, 7.93, 10.67], [-12.21, 1.76, 11.81], [-10.68, 0.88, 14.06], [-12.2, 1.75, 16.31], [-13.73, 7.91, 17.45], [-10.68, 0.86, 18.64], [-13.73, 4.4, 7.27], [-12.21, 3.52, 9.5], [-13.73, 2.64, 10.67], [-13.73, 4.4, 11.81], [-12.21, 3.52, 14.06], [-13.72, 4.39, 16.29], [-13.73, 2.63, 17.45], [-12.23, 3.54, 18.63], [-15.25, 7.05, 7.27], [-13.73, 6.17, 9.5], [-15.26, 5.29, 10.67], [-15.26, 7.05, 11.81], [-13.73, 6.17, 14.06], [-15.25, 7.04, 16.29], [-15.23, 5.26, 17.42], [-13.75, 6.13, 18.62], [-9.15, 1.76, 7.27], [-7.63, 0.88, 9.5], [-10.68, 7.93, 10.67], [-9.15, 1.76, 11.81], [-7.63, 0.88, 14.06], [-9.15, 1.75, 16.34], [-10.67, 7.92, 17.51], [-7.62, 0.89, 18.66], [-10.68, 4.4, 7.27], [-9.15, 3.52, 9.5], [-10.68, 2.64, 10.67], [-10.68, 4.4, 11.81], [-9.16, 3.52, 14.06], [-10.68, 4.39, 16.32], [-10.69, 2.63, 17.49], [-9.16, 3.53, 18.62], [-12.2, 7.05, 7.27], [-10.68, 6.17, 9.5], [-12.21, 5.29, 10.67], [-12.21, 7.05, 11.81], [-10.68, 6.17, 14.06], [-12.19, 7.04, 16.33], [-12.2, 5.27, 17.47], [-10.69, 6.14, 18.66], [-6.1, 1.76, 7.27], [-4.58, 0.88, 9.5], [-7.63, 7.93, 10.67], [-6.1, 1.76, 11.81], [-4.58, 0.88, 14.06], [-6.1, 1.78, 16.34], [-6.11, 0.02, 17.44], [-4.6, 0.87, 18.64], [-7.62, 4.4, 7.27], [-6.1, 3.52, 9.5], [-7.63, 2.64, 10.67], [-7.63, 4.4, 11.81], [-6.1, 3.52, 14.06], [-7.62, 4.41, 16.33], [-7.64, 2.64, 17.49], [-6.11, 3.55, 18.68], [-9.15, 7.05, 7.27], [-7.63, 6.17, 9.5], [-9.15, 5.29, 10.67], [-9.15, 7.05, 11.81], [-7.63, 6.17, 14.06], [-9.16, 7.06, 16.33], [-9.17, 5.3, 17.46], [-7.65, 6.19, 18.61], [-3.05, 1.76, 7.27], [-1.52, 0.88, 9.5], [-4.58, 7.93, 10.67], [-3.05, 1.76, 11.81], [-1.53, 0.88, 14.06], [-3.06, 1.76, 16.35], [-3.05, -0.0, 17.49], [-1.5, 0.86, 18.63], [-4.57, 4.4, 7.27], [-3.05, 3.52, 9.5], [-4.58, 2.64, 10.67], [-4.58, 4.4, 11.81], [-3.05, 3.52, 14.06], [-4.58, 4.41, 16.35], [-4.59, 2.65, 17.51], [-3.06, 3.52, 18.67], [-6.1, 7.05, 7.27], [-4.58, 6.17, 9.5], [-6.1, 5.29, 10.67], [-6.1, 7.05, 11.81], [-4.58, 6.17, 14.06], [-6.1, 7.05, 16.34], [-6.1, 5.3, 17.52], [-4.54, 6.16, 18.69], [-15.25, 1.76, 7.27], [-13.73, 0.88, 9.5], [-16.78, 7.93, 10.67], [-15.26, 1.76, 11.81], [-13.73, 0.88, 14.06], [-15.27, 1.75, 16.31], [-16.78, 7.91, 17.44], [-13.72, 0.86, 18.57], [-1.52, 4.4, 7.27], [-15.26, 3.52, 9.5], [-1.52, 2.64, 10.67], [-1.52, 4.4, 11.81], [-15.26, 3.52, 14.06], [-1.54, 4.39, 16.32], [-1.52, 2.64, 17.44], [-15.24, 3.53, 18.61], [-3.05, 7.05, 7.27], [-1.52, 6.17, 9.5], [-3.05, 5.29, 10.67], [-3.05, 7.05, 11.81], [-1.53, 6.17, 14.06], [-3.07, 7.04, 16.33], [-3.05, 5.28, 17.5], [-1.48, 6.15, 18.56], [-1.53, 0.03, 29.69], [-11.08, 1.47, 29.89], [-14.51, 7.03, 30.91], [-1.01, 3.2, 30.91], [-14.59, 4.75, 31.12], [-12.98, 1.4, 31.17], [-11.03, 5.53, 30.96], [-12.48, 3.68, 30.82], [-12.27, 6.67, 29.42], [-14.52, 1.66, 29.5], [-2.15, 5.94, 28.97], [-14.2, 4.56, 28.82], [-15.44, 6.99, 28.39], [-1.54, 3.82, 28.35], [-0.91, 1.68, 27.91], [-11.91, 0.02, 27.92], [-12.66, 2.13, 27.39], [-11.42, 4.91, 27.36], [-2.95, 6.4, 26.87], [-13.5, 4.18, 26.7], [-11.82, 7.61, 26.36], [-14.9, 0.64, 26.35], [-15.82, 5.26, 26.22], [-13.37, 5.88, 24.97], [-14.48, 2.97, 24.91], [-2.0, 1.3, 24.98], [-12.15, 1.3, 24.79], [-10.55, 2.97, 24.78], [-1.78, 3.63, 24.76], [-15.14, 7.46, 24.79], [-15.74, 5.75, 23.24], [-14.81, 0.76, 23.3], [-11.73, 7.83, 23.39], [-13.9, 4.3, 23.09], [-2.99, 6.85, 22.7], [-11.82, 5.15, 22.84], [-12.67, 2.44, 22.29], [-12.26, 0.94, 20.55], [-1.75, 2.49, 20.42], [-1.3, 4.69, 20.83], [-15.36, 7.1, 20.79], [-13.78, 4.44, 20.68], [-2.65, 7.01, 20.4], [-14.82, 1.83, 20.74], [-12.51, 6.83, 20.77], [-10.86, 4.42, 20.56], [-9.93, 4.0, 29.69], [-4.21, 5.43, 29.89], [-6.12, 3.07, 30.91], [-9.4, 7.17, 30.91], [-6.19, 0.78, 31.12], [-6.11, 5.37, 31.17], [-2.63, 1.57, 30.96], [-5.61, 7.65, 30.82], [-3.88, 2.7, 29.42], [-7.65, 5.62, 29.5], [-9.02, 1.97, 28.97], [-5.81, 0.59, 28.82], [-7.05, 3.02, 28.39], [-9.93, 7.79, 28.35], [-9.3, 5.65, 27.91], [-5.05, 3.98, 27.92], [-5.79, 6.09, 27.39], [-3.03, 0.94, 27.36], [-9.82, 2.44, 26.87], [-5.11, 0.22, 26.7], [-3.43, 3.64, 26.36], [-8.04, 4.6, 26.35], [-7.43, 1.29, 26.22], [-4.61, 2.01, 24.25], [-7.45, 6.91, 24.84], [-10.28, 5.27, 24.97], [-5.24, 5.15, 24.8], [-3.74, 6.93, 24.81], [-10.04, 7.6, 24.92], [-6.66, 3.29, 24.81], [-7.22, 1.28, 23.38], [-7.98, 4.55, 23.43], [-3.23, 4.17, 23.06], [-5.1, 0.11, 22.91], [-9.79, 2.49, 22.71], [-2.07, 1.76, 22.49], [-5.8, 5.89, 22.16], [-4.81, 4.53, 20.53], [-9.61, 5.79, 22.34], [-10.04, 7.75, 21.15], [-7.12, 2.45, 20.86], [-7.45, 7.8, 20.69], [-9.32, 1.92, 20.48], [-8.12, 4.98, 20.69], [-4.5, 2.32, 21.04], [-3.25, 0.0, 20.75]], "largest_force_eV_per_A": 0.044}, "notes_on_the_results": {"warnings": ["The joined cell has rearranged, moving an atom of S in Pd₁₆S₇ by 1.8 Å, and another search could end elsewhere.", "The crystals have begun to react or mix, and the values include that. These atoms have lost at least half of their shortest bonds to their own crystal, and are bonded to the other: 1 S of Pd₁₆S₇ (from Pd to Ti) and 1 Pd of Pd₁₆S₇ (from S to Ti).", "Alone, the slab of Pd₁₆S₇ has rearranged, moving an atom of Pd by 2.2 Å. Its bare levels are that slab's, and the work is measured against it."]}, "run_times": ["structure search with the learned potential PET-MAD and D3 (212 atoms): 431 s on 16 vCPUs (Intel Xeon).", "r²SCAN+rVV10 relaxation of a slab in our DFT code, 7 runs (92 to 212 atoms): 132 to 1,050 s each on 16 vCPUs (AMD EPYC).", "r²SCAN+rVV10 single point of a slab in our DFT code, 7 runs (92 to 212 atoms): 103 to 569 s each on 16 vCPUs (AMD EPYC, Intel Xeon)."]}